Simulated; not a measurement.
{"formula": "Cs2Na2ThSe4", "space_group": "C2/m", "property": "electric field gradients and quadrupole couplings", "method": {"name": "r²SCAN+rVV10", "program": "dft", "known_error": "In our tests on 74 crystals, 83 quadrupole couplings of various elements lay typically 10% from the measured ones, and within 25% four times in five, though small ones can be far off."}, "notes": ["The gradients are for atoms at rest. Vzz is the tensor's principal value of largest size. A coupling is the size of eQVzz/h, for the isotope's tabulated quadrupole moment Q (Stone, IAEA, INDC(NDS)-0833, 2021). A site's number counts its element's sites in the structure's order.", "Spin–orbit coupling is left out, which can move the gradients at and beside Th. In our tests it moved some heavy elements' by next to nothing, and Bi's in Bi₂Se₃ by over half.", "We haven't compared a gradient at Th with measurement, so the known error doesn't cover it.", "The remaining notes are on the crystal's structure and ground state.", "The gap in r²SCAN+rVV10 is typically 20 to 30% too narrow, by our tests."], "caution": "Some of these results are doubtful; see the notes after them.", "values": {"sites": {"Cs": {"Vzz_1e21_V_per_m2": -3.13, "asymmetry": 0.63, "isotope": "133Cs", "quadrupole_coupling_size_MHz": 0.26, "highest_NQR_line_MHz": 0.053}, "Na": {"Vzz_1e21_V_per_m2": 0.36, "asymmetry": 0.35, "Vzz_axis": "at 58° to its shortest bond (to Se)", "isotope": "23Na", "quadrupole_coupling_size_MHz": 0.905, "highest_NQR_line_MHz": 0.461}, "Th": {"Vzz_1e21_V_per_m2": 18.2, "asymmetry": 0.31, "isotope": "229Th", "quadrupole_coupling_size_MHz": 1368, "highest_NQR_line_MHz": 403}, "Se1": {"Vzz_1e21_V_per_m2": -4.05, "asymmetry": 0.66}, "Se2": {"Vzz_1e21_V_per_m2": 3.45, "asymmetry": 0.81}}}, "structure": {"cell": {"a": 16.667, "b": 4.5, "c": 8.344, "beta": 110.14}, "sites": [["Cs", "4i", 0.137, 0, 0.5612], ["Na", "4i", 0.3193, 0, 0.0242], ["Th", "2a", 0, 0, 0], ["Se", "4i", 0.1854, 0, 0.171], ["Se", "4i", 0.4912, 0, 0.2279]], "relaxed_in": "r²SCAN+rVV10", "starting_structure": "a calculated one from the Alexandria database"}, "ground_state": {"method": "r²SCAN+rVV10", "program": "dft", "energy_above_hull_meV_per_atom": 27, "magnetic_order": "none"}, "notes_on_the_results": {"notes": ["Where the asymmetry is near 1, Vzz's sign and axis say little."]}, "run_times": {"this_property": ["r²SCAN+rVV10 single point with electric field gradients (9 atoms, 128 k-points): 24 s on 4 vCPUs (Intel Xeon)."]}}